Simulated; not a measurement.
{"step": "H2* → 2 H*", "covered_by": "Al*, 13 in the cell, or 14.3 a nm²", "face": "CoAl(110)", "about": "Part of a network of reactions for the thermal atomic layer deposition of CoAl on itself. The slab was cut from the crystal at rev-vdW-DF2's lattice (a = 2.839 Å), and is 6.2 Å thick, with its lowest 50% of atoms held and Al and Co outermost. It's the face that NiAl and RhAl have lowest in rev-vdW-DF2, and its surface energy is 5% above that of CoAl's own lowest, (210), at the middle of the film's range of chemical potentials. In rev-vdW-DF2's tests of this slab with Cl, CO and an adatom, a finer k-mesh than the energies' moved an energy of adsorption by up to 0.02 eV (0.8%), a wider cell (where the site was the same) by 0.006 eV (0.3%), and more held layers by 0.04 eV (1.9%), where the percentages are of those energies' mean size. The clean slab has no moment in rev-vdW-DF2, but r²SCAN+rVV10 has a magnetic state that is 41 meV an atom lower, which isn't used.", "method": "Plane-wave PAW DFT in our DFT code. rev-vdW-DF2 made the structures and vibrations, from starts that learned potentials proposed, and r²SCAN+rVV10, optB88-vdW and RPBE are single points on those structures. optB88-vdW is close kin to rev-vdW-DF2, so their agreement shows little. RPBE has no dispersion, so it binds large fragments too weakly, to the slab and to each other. A star marks what is adsorbed. Energies are electronic, with no zero-point energy unless they say so. PET-MAD ran with D3 dispersion. The slab is Al32Co32, with its lowest 32 atoms held, in a cell of 0.91 nm² by 25 Å, with a dipole correction. Its k-mesh is 2×2 shifted for structures and 3×3 shifted for energies, which are extrapolated from a Gaussian smearing of 0.2 eV. Each energy had a search for lower electronic states. rev-vdW-DF2's also tested for a magnet, and the other methods have spin only where it found one. In a bond or a structure the slab's atoms are marked (s) and the layer's (l), and z is from the slab's highest atom under the layer alone. Atoms count as bonded within 1.22 times the sum of their covalent radii plus 0.1 Å, and hollows of different stacking aren't told apart. Wavenumbers are with the slab held still, so by the reduced mass the stretch of a bond to one of its atoms is too low, by up to about half where that atom is much the lighter. The layer is held still too, so the stretch of a heavy atom's bond to one of its light atoms can be several times too low. The layer serves as the surface. Its atoms stay near their places in the lowest arrangement found in which all touch the slab, and none of the slab's moves by over about 1.8 Å. Each energy is taken against that layer alone. Whatever the equation names is added to the whole layer. Whether such a layer would form, or last at a process's temperature, isn't tested here. Each reactant and product is at its lowest found, in a cell of its own with the whole layer. But H2* was sought by landing the free molecule, so a lower form may lie behind a barrier. A path may pass through such a form, and the values still count from the given one.", "the_layer_alone_in_rev-vdW-DF2": {"copies_by_their_bonds": {"Al to 2 Al and 2 Co": 8, "Al to 2 Al": 3, "no bond to the slab": 2}, "contacts_of_bonding_length_between_copies": {"Al–Al": 30}}, "search": "The learned potential PET-MAD began 18 scans and 40 guesses with the bonds half made, and refined the lowest. DFT tried 2 of its lowest paths, and a lower one may exist. Moves between sites are taken to be faster than the step.", "known_errors": ["Against 15 barriers of small molecules on Ru, Rh, Ir and NiAl, derived from measurements (three are those of functionals that match molecular beams, one of them RPBE), the mean absolute error was 0.41 eV (46% of the mean size) in rev-vdW-DF2, 0.50 (55%) in r²SCAN+rVV10, 0.35 (39%) in optB88-vdW and 0.16 (18%) in RPBE. On average rev-vdW-DF2 put the 7 from the gas 0.56 eV (77%) too low, the 5 splittings on the surface 0.29 eV (31%) too low and the 3 recombinations 0.28 eV (22%) too high. In rev-vdW-DF2, 29 differences between them of over 0.2 eV (0.87 on average) were 58% off, and 86% had the right sign. So rev-vdW-DF2 missed our pass mark (0.2 eV and 25%, with differences under 50% off and 85% right in sign). RPBE met it. Trends between faces are barely tested. No measured case had a halogen, a precursor or a large ligand, or was on Mo or a silicide.", "That check is of clean faces. Among spectators only two values were checked, water's binding among O on Ru and CO's barrier to burning among O on Rh (with 0.44 of a layer, against the measured 0.5), and the mean absolute error was 0.18 eV (20% of the mean size) in rev-vdW-DF2, 0.33 (37%) in r²SCAN+rVV10, 0.18 (21%) in optB88-vdW and 0.27 (30%) in RPBE. These are too few for a pass.", "A lower arrangement may exist. A fragment that is no step's reactant has seldom had such a start.", "Of 161 random states and tops on covered faces, a search twice as long from another seed found one lower by over 0.1 eV for 29 (18%), by 1.12 eV at most, and only a higher one for 25. It found one for 1 of the 2 that had none.", "In 14 random cases with no spin in the narrower cells, VASP's r²SCAN+rVV10 gave the saddles' heights over their two ends within 0.008 eV of this program's on average (1.0% of their mean size), and 0.04 eV at worst."], "outcome": "The top is a saddle that was converged on DFT's forces, with a negative curvature along its mode. DFT relaxations from its two sides gave the structures before and after it. Those could stop at 0.05 eV/Å, so either may be a shelf and no true minimum.", "top_above_the_reactants_eV": {"covered": {"rev-vdW-DF2": 0.67, "r²SCAN+rVV10": 0.63, "optB88-vdW": 0.7, "RPBE": 0.7, "range": "0.07 eV, 10% of their mean size (0.07 eV without RPBE)"}, "clean": {"rev-vdW-DF2": 0.07, "r²SCAN+rVV10": 0.01, "optB88-vdW": 0.08, "RPBE": 0.15}}, "top_above_the_free_molecule_eV": {"covered": {"rev-vdW-DF2": 0.61, "r²SCAN+rVV10": 0.59, "optB88-vdW": 0.63, "RPBE": 0.7, "range": "0.11 eV, 17% of their mean size (0.04 eV without RPBE)", "signs": "agree"}, "clean": {"rev-vdW-DF2": 0.03, "r²SCAN+rVV10": -0.03, "optB88-vdW": 0.03, "RPBE": 0.15}}, "top_above_the_products_eV": {"covered": {"rev-vdW-DF2": 1.51, "r²SCAN+rVV10": 1.55, "optB88-vdW": 1.6, "RPBE": 1.7, "range": "0.19 eV, 12% of their mean size (0.09 eV without RPBE)"}, "clean": {"rev-vdW-DF2": 1.5, "r²SCAN+rVV10": 1.68, "optB88-vdW": 1.38, "RPBE": 1.35}}, "reaction_energy_eV": {"covered": {"rev-vdW-DF2": -0.84, "r²SCAN+rVV10": -0.92, "optB88-vdW": -0.89, "RPBE": -1.0, "range": "0.16 eV, 18% of their mean size (0.08 eV without RPBE)", "signs": "agree"}, "clean": {"rev-vdW-DF2": -1.43, "r²SCAN+rVV10": -1.67, "optB88-vdW": -1.3, "RPBE": -1.2}}, "rise_of_the_top_from_the_clean_face_eV": {"rev-vdW-DF2": 0.59, "r²SCAN+rVV10": 0.61, "optB88-vdW": 0.61, "RPBE": 0.55, "range": "0.06 eV, 10% of their mean size (0.02 eV without RPBE)", "signs": "agree"}, "rates": {"about": "By transition-state theory, at kT/h over the highest in free energy of the top and the two sides, with no tunnelling, diffusion or count of equivalent paths. Where two fragments meet, a constant is per site, and is to be multiplied by both coverages. The adsorbate's atoms vibrate harmonically on a rigid slab, with imaginary modes and those under 50 cm⁻¹ raised to that, which understates the entropy of what is loosely bound. They leave out the layer's own vibrations and the entropy of its arrangements.", "°C": [200, 300, 400], "forward": {"rev-vdW-DF2_zero_point_change_to_the_top_eV": -0.03, "rev-vdW-DF2_prefactor_over_the_top_at_300_°C_per_s": "2.9e+10", "log10_rate_constant_per_s": {"rev-vdW-DF2": [3.8, 4.8, 5.6], "r²SCAN+rVV10": [4.2, 5.1, 5.8], "optB88-vdW": [3.4, 4.5, 5.3], "RPBE": [3.4, 4.6, 5.3], "range": [0.8, 0.6, 0.5], "range_without_RPBE": [0.8, 0.6, 0.5]}}, "backward": {"rev-vdW-DF2_zero_point_change_to_the_top_eV": -0.05, "rev-vdW-DF2_prefactor_over_the_top_at_300_°C_per_s": "5.9e+12", "log10_rate_constant_per_s": {"rev-vdW-DF2": [-2.8, 0.0, 1.9], "r²SCAN+rVV10": [-3.2, -0.4, 1.6], "optB88-vdW": [-3.7, -0.8, 1.2], "RPBE": [-4.8, -1.7, 0.5], "range": [2.0, 1.7, 1.4], "range_without_RPBE": [0.9, 0.8, 0.7]}}, "from_the_gas": {"about": "Of an ideal gas that is trapped at every collision, and then either leaves or takes this step, on 15 sites a nm².", "collisions_per_site_and_s_at_10_Pa": [57000.0, 52000.0, 48000.0], "log10_chance_per_collision": {"rev-vdW-DF2": [-8.0, -6.9, -6.1], "r²SCAN+rVV10": [-7.7, -6.7, -5.9], "optB88-vdW": [-8.2, -7.1, -6.3], "RPBE": [-8.9, -7.7, -6.8], "range": [1.2, 1.0, 0.9], "range_without_RPBE": [0.5, 0.4, 0.4]}}}, "in_rev-vdW-DF2": {"apart": {"H2*": "no bond to the slab", "H*": "H to 1 Al"}, "along_the_path": {"before": {"eV_against_the_top_on_the_structures_mesh": -0.66, "parting_H1–H2_Å": 0.75, "bonded": "no bond to the slab"}, "top": {"eV_against_the_top_on_the_structures_mesh": 0.0, "parting_H1–H2_Å": 1.06, "bonded": "H to 1 Al (×2)"}, "after": {"eV_against_the_top_on_the_structures_mesh": -1.06, "parting_H1–H2_Å": 2.57, "bonded": "H to 1 Al; H to 2 Al"}}, "at_the_top": {"bonds_to_the_slab_Å": {"H1–Al(l)": [1.73], "H2–Al(l)": [1.83]}, "bader_charge_e": -0.75, "bader_charges_e": {"H1": -0.41, "H2": -0.34}, "work_function_eV": {"the_layer_alone": 4.09, "with_it": 4.24}, "wavenumbers_cm-1": "1112i 328 558 803 1215 1503", "structure_Å": "H1 0.00 0.00 4.78; H2 0.15 -0.68 3.99; Al(l) -0.20 1.01 3.39"}}, "notes": ["On the clean face, the saddle's mode hardly changes the reacting H–H distance, so it's mainly another motion, such as a turn, a slide or an approach to the slab.", "The two faces' tops are bound in unlike ways, so their difference includes a change of path."], "doubts": ["Some of these results are doubtful; see the notes after them."], "notes_on_the_results": {"doubts": ["In rev-vdW-DF2 2 of 5 starts of H2* didn't stay as they were. The lowest of those left the surface or changed its bonds, 0.00 eV above the given state.", "In rev-vdW-DF2 2 of 5 starts of H2* on the clean face didn't stay as they were. The lowest of those became 2 H*, 1.39 eV below the given state, which may be short-lived.", "On PET-MAD 16 of 40 starts of H2* on the clean face broke up, so it may split as it lands. Its state is only the lowest that stayed whole."]}, "run_times": ["a search for a fragment's layers with the learned potential PET-MAD (84 atoms): 1,540 s on 16 vCPUs (AMD EPYC).", "anneals by molecular dynamics, and relaxations with a learned potential, and not DFT (77 atoms): 107 s on one shared H100.", "relaxations with a learned potential, and not DFT (77 atoms): 1 s on one shared H100.", "rev-vdW-DF2 relaxation of a slab in our DFT code, 5 runs (77 atoms): 40 to 66 s each on 16 vCPUs (AMD EPYC, Intel Xeon).", "rev-vdW-DF2 single point on a slab in our DFT code, with a search for lower electronic states, 4 runs (77 to 79 atoms): 25 to 481 s each on 16 vCPUs (AMD EPYC).", "a search for a fragment's poses with the learned potential PET-MAD (79 atoms): 107 s on 16 vCPUs (AMD EPYC).", "a search for a step's saddles with the learned potential PET-MAD (79 atoms): 1,209 s on 16 vCPUs (AMD EPYC).", "rev-vdW-DF2 search for a saddle and its ends in our DFT code, with the learned potential PET-MAD choosing the steps (79 atoms): 346 s on 16 vCPUs (AMD EPYC).", "r²SCAN+rVV10 single point on a slab in our DFT code, with a search for lower electronic states, 2 runs (77 to 79 atoms): 84 to 115 s each on 16 vCPUs (AMD EPYC).", "optB88-vdW single point on a slab in our DFT code, with a search for lower electronic states, 2 runs (77 to 79 atoms): 28 to 29 s each on 16 vCPUs (AMD EPYC).", "RPBE single point on a slab in our DFT code, with a search for lower electronic states, 2 runs (77 to 79 atoms): 29 to 36 s each on 16 vCPUs (AMD EPYC, Intel Xeon).", "rev-vdW-DF2 force constants of an adsorbate by finite differences in our DFT code (79 atoms): 92 s on 16 vCPUs (AMD EPYC)."]}